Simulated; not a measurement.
{"formula": "Tl3Pa2PuTe6", "space_group": "C2/m", "property": "Bader charges", "method": {"name": "r²SCAN+rVV10, with Bader's analysis of the density", "program": "our DFT code", "known_error": "In our tests on over 100 crystals, our DFT code's and VASP's mean charges of an element differed by 0.01 e in the median, and by about 0.3 e at most, in perchlorates, where our DFT code's match a calculation with all the electrons."}, "notes": ["A Bader charge is not an oxidation state: in a salt it's usually smaller, and in an alloy it also counts how the atoms share the space.", "Our own script averages the atoms' charges, and gives any maximum of the density on a bond between two like atoms of a non-metal or metalloid to those atoms.", "The values leave out spin–orbit coupling.", "The remaining notes are on the crystal's structure and ground state.", "Few compounds of Pa have been made, so a missing competing phase is likelier than usual.", "A partly filled 5f shell has several states in r²SCAN, and a calculation can end in one that is up to 0.1 eV per atom above the lowest, with another gap and another ranking of the magnetic orders. In our tests, r²SCAN's volumes for metals with moments on uranium, plutonium or americium ran from 6% too small to 15% too large.", "r²SCAN+rVV10 can choose the wrong magnetic order, or give one to a crystal that really has none."], "caution": "The crystal's structure or ground state is in some doubt; see the notes after the results.", "structure": {"cell": {"a": 7.578, "b": 13.142, "c": 8.7, "beta": 106.91}, "sites": [["Tl", "2a", 0, 0, 0], ["Tl", "4g", 0, 0.3357, 0], ["Pa", "4h", 0, 0.1677, 0.5], ["Pu", "2d", 0, 0.5, 0.5], ["Te", "4i", 0.2333, 0, 0.7203], ["Te", "8j", 0.2446, 0.3305, 0.7236]], "relaxed_in": "r²SCAN+rVV10", "starting_structure": "a calculated one from the Alexandria database"}, "values": {"mean_charges_e": {"Tl": 0.48, "Pa": 1.74, "Pu": 1.41, "Te": -1.06}, "mean_basin_volumes_Å3": {"Tl": 31.8, "Pa": 24.3, "Pu": 24.1, "Te": 41.1}}, "ground_state": {"method": "r²SCAN+rVV10", "program": "our DFT code", "energy_above_hull_meV_per_atom": 27, "magnetic_order": "antiferromagnetic", "kind_of_order_is_decided_in_this_method": false}, "notes_on_the_results": {"notes": ["The remaining notes are on the crystal's structure and ground state.", "The ground state's moments on protactinium and plutonium are the spins alone, without the orbital moments that spin–orbit coupling brings. The real moments on protactinium and plutonium, and their order, may be quite different, and in many such metals they vanish.", "The magnetic order is undecided, since the lowest states are too close to rank with confidence.", "In r²SCAN+rVV10, a gap as narrow as this crystal's is often half the real one, or less."]}, "run_times": {"this_property": ["Our DFT code, r²SCAN+rVV10 single point with Bader charges (24 atoms, 147 k-points, spin-polarised): 7.3 min on 16 vCPUs (Intel Xeon)."]}}